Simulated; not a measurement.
{"film": "amorphous InGaZnO₄ (cooled at 3 K/ps)", "defect": "one added H", "method": "Plane-wave PAW DFT in VASP 6.6.1, with the potentials In_d, Ga_d_GW, Zn, O and H, at 450 eV, in a periodic amorphous cell of about 72 metal atoms, made self-consistent at the one k-point (¼, ¼, ¼). Each run begins with a rough one in PBEsol, which in a charged cell gives a BRMIX warning, as it starts from neutral atoms. Every run is a single point at a structure that r²SCAN relaxed in our DFT code, in a cell that a learned potential had quenched. A defect's structure is a minimum from a search about one site. It needn't be the lowest there, nor its charge the stable one. The cell has one defect for about 100 O, and a uniform background cancels any charge. Its O are matched to the perfect film's by the least movement, which also names any vacant site, and a distance from the defect is from the nearest of that site and its H. r²SCAN and LAK are meta-GGAs, and HSE06 is a screened hybrid. A shift is a core electron's binding energy, as XPS sees it, less its element's mean in the perfect cell. An initial-state shift has no hole, and is that of the depth of r²SCAN's 1s level, for the metals too. A shift with the hole comes from the cost in total energy of taking an electron from one atom's O 1s, In 3d, Ga 2p or Zn 2p shell and out of the cell, while the valence electrons relax, without spin, and the atoms and the other core electrons are held. That cost less the 1s level's depth is set against its mean over eight O, or two atoms of that metal, drawn at random from the perfect cell, and the difference is added to the initial-state shift. A defect's cell is aligned with the perfect one on the levels of the half of the atoms that lie furthest from the defect. The atoms described are any hydroxyl's O, the nearest metal to any H on metal and, where electrons are trapped, the nearby metal or pair of metals whose spheres gain most s electrons in r²SCAN. Beside an H, those must also match the metals that hold the electrons in our DFT code. If that leaves no O or no metal, the most changed one is added, which is that within 4 Å whose 1s level the defect moves most, up or down. In, Ga and Zn count as bonded to O within 2.65, 2.35 and 2.5 Å, and to H within 2.45, 2.2 and 2.25, and H to O within 1.3.", "film's_making": "The film is modelled by 8 cubic, periodic and stoichiometric cells of 168 atoms, with no surface and no hydrogen of their own. A learned potential cooled each from a melt, at 3 K/ps from 1,900 to 700 K, at no pressure. r²SCAN relaxed the cells to zero pressure, though a cube keeps a shear stress of about 1 GPa, and aged them: it put a vacancy (neutral, and +2) or a proton at each O, or a hydride beside each metal atom, relaxed, undid that and relaxed again, and kept any form that was over 0.04 eV lower with no O–O or metal–metal bond. A wider search can still find lower ones. A sputtered or ALD film isn't made so, and its structure may differ.", "known_errors": "An initial-state shift can have the wrong sign beside a defect: in our first 450 or so defects, r²SCAN's hole added 0.4 to 1.0 eV at a hydroxyl, and took 0.3 to 1.0 eV from a metal with trapped electrons, 0.2 ± 0.1 from a hydride's metal and 0.1 ± 0.2 from an O beside a vacancy. Beside a charged defect that was alone, with no free carriers, the shifts would be roughly 0.2 eV higher for each positive charge and lower for each negative one, which can be 100% of them, and that isn't added. The few drawn atoms leave the zero of the shifts with a hole unsure by about 0.04 eV, or 8% of a shift of 0.5 eV. In five defects' cells, a cutoff of 600 eV or four k-points moved r²SCAN's shifts by at most 0.01 eV, or 2% of their mean size. Between gases, such shifts were within about 5% of those of PySCF with all electrons, though each metal had only two or three gases. No larger cell was tried, and no second code has repeated a film.", "lab_check": "Against hydroxyls' measured O 1s shifts in eight crystalline hydroxides and oxyhydroxides, r²SCAN's were 14% (0.16 eV) off on average, mostly too small, which passes our bar of 25%. LAK's and HSE06's were 12% off. In amorphous InGaZnO₄, ZnGa₂O₄ and ZnAl₂O₄, seven separations of O 1s from a metal's line, less the same in that metal's own oxide, were 92% (0.23 eV) off in r²SCAN, which misses that bar, though the sources themselves scatter by 0.1 to 0.3 eV. The shifts of metal–metal bonds in GaSe and InSe had the right sign and were 33% too small, but are too few for a test. No shift at a vacancy or a hydride was checked.", "series": "XPS shifts: added H atoms in amorphous InGaZnO₄ (cooled at 3 K/ps)", "cell": {"name": "cell 3, site 85", "atoms_with_no_defect": "In24 Ga24 Zn24 O96", "side_Å": 12.85, "film's_density_g/cm³": 5.88}, "charge": "−1", "hydrogen_is": "a hydroxyl", "atoms_within_4_Å_of_the_defect_or_described_below,_by_their_numbers_in_this_cell,_xyz_in_Å": "H 168: 0.00 0.00 0.00; O 136: 0.12 0.20 0.94; O 118: 0.17 -0.31 -1.90; Ga 35: -1.33 1.38 1.46; Ga 39: 0.46 -2.06 -1.34; Zn 59: -1.66 0.39 -1.89; O 130: -1.84 1.77 -0.49; Ga 26: 1.70 1.45 1.39; In 19: 1.04 1.75 -1.72; O 75: 2.47 1.09 -0.26; O 91: -1.03 -2.56 -0.30; Zn 55: 1.81 -1.52 1.58; O 135: 1.98 -2.10 -0.24; O 152: -2.61 -0.03 1.64; O 163: 0.32 2.72 1.58; O 111: 1.94 0.14 2.73; O 85: -3.08 -0.81 -1.29; O 76: 0.39 -2.30 2.57; Zn 62: 3.38 -0.50 -0.85; Ga 24: -0.72 -3.16 1.41; O 109: -0.96 1.05 3.57; In 13: -1.21 3.41 -1.89", "about_this_form": ["Its H is bonded as at charge +1, and metals nearby trap the two further electrons. Except in Ga-rich films with no In, such forms nearly always lie over their site's form at +1 in HSE06, even with the Fermi level at the conduction edge.", "The film doesn't go back once this defect is undone, so its changes include a lasting rearrangement."], "atoms": [{"line": "O 1s of atom 136", "is": "a hydroxyl's O", "neighbours_(and_how_many_O_each_metal_has)": "Ga at 1.94 Å (6 O), Ga at 2.07 Å (5 O), Zn at 2.50 Å (5 O); H at 0.972 Å", "from_the_defect_Å": 0.97, "in_the_perfect_film": "Ga at 1.89 Å (5 O), Ga at 2.04 Å (5 O), Zn at 2.10 Å (4 O), In at 2.23 Å (6 O)", "moved_from_there_Å": 0.59, "initial-state_shift_in_r²SCAN_eV": 0.34, "of_which_the_change_from_the_perfect_film_eV": 0.22, "shift_with_the_hole_eV": {"r²SCAN": 0.99, "LAK": 1.14, "HSE06": 0.97}}, {"line": "In 3d of atom 19", "is": "a metal with a share of the trapped electrons", "neighbours": "O at 2.07, 2.15, 2.25 and 2.35 Å; nearest metal In at 2.80 Å", "from_the_defect_Å": 2.66, "in_the_perfect_film": "O at 2.07, 2.10, 2.23, 2.24, 2.24 and 2.29 Å; nearest metal Zn at 2.86 Å", "moved_from_there_Å": 0.49, "s_electrons_gained_in_r²SCAN": 0.15, "initial-state_shift_in_r²SCAN_eV": 0.23, "of_which_the_change_from_the_perfect_film_eV": 0.35, "shift_with_the_hole_eV": {"r²SCAN": -0.34, "LAK": -0.34, "HSE06": -0.37}}, {"line": "In 3d of atom 13", "is": "a metal with a share of the trapped electrons", "neighbours": "O at 2.10, 2.21, 2.22 and 2.24 Å; nearest metal In at 2.80 Å", "from_the_defect_Å": 4.08, "in_the_perfect_film": "O at 2.09, 2.10, 2.19, 2.27, 2.35 and 2.40 Å; nearest metal Zn at 3.14 Å", "moved_from_there_Å": 1.03, "s_electrons_gained_in_r²SCAN": 0.14, "initial-state_shift_in_r²SCAN_eV": 0.39, "of_which_the_change_from_the_perfect_film_eV": 0.14, "shift_with_the_hole_eV": {"r²SCAN": -0.14, "LAK": -0.16, "HSE06": -0.15}}], "other_atoms_within_4_Å": {"columns": "the atom (and its neighbours), its distance from the defect in Å, its initial-state shift in r²SCAN, and the change in that from the perfect film, in eV", "rows": ["O 118 (InGaZn, was InGaZn2) 1.93 0.14 -0.02", "Ga 35 (6 O, was 5 O) 2.41 -0.06 -0.09", "Ga 39 (4 O) 2.50 0.21 -0.06", "Zn 59 (4 O) 2.54 0.21 0.28", "O 130 (InGaZn2, was In2Zn) 2.60 -0.49 -0.06", "Ga 26 (5 O) 2.63 0.04 -0.19", "O 75 (InGaZn, was InGa2Zn) 2.71 0.15 -0.32", "O 91 (Ga3) 2.78 0.60 -0.12", "Zn 55 (5 O, was 4 O) 2.85 -0.03 -0.01", "O 135 (InGaZn2) 2.90 0.28 -0.10", "O 152 (InGa2) 3.09 -0.35 -0.10", "O 163 (In2Ga2) 3.16 -0.11 0.15", "O 111 (InGaZn2) 3.35 0.36 0.12", "O 85 (Ga2Zn2) 3.43 0.04 -0.11", "O 76 (InGaZn) 3.47 -0.21 0.05", "Zn 62 (5 O) 3.52 -0.01 -0.19", "Ga 24 (4 O) 3.54 -0.01 -0.02", "O 109 (In2Ga2) 3.84 0.16 -0.15"]}, "initial-state_shifts_in_r²SCAN_of_the_cell's_95_O_other_than_a_hydroxyl's": {"mean_change_from_the_perfect_film_of_the_11_within_4_Å_eV": -0.06, "greatest_eV": {"here": 1.05, "at_the_same_sites_in_the_perfect_film": 1.07}, "number_over_+0.8_eV": {"here": 1, "at_the_same_sites_in_the_perfect_film": 1}}, "rough_addition_to_the_shifts_beside_the_defect_if_it_were_alone,_with_no_background_or_free_carriers,_as_a_point_charge_in_the_film's_calculated_static_permittivity_eV": -0.21, "mean_seconds_for_one_hole_on_16_vCPUs,_with_the_last_two_starting_from_r²SCAN's_orbitals": {"the start in PBEsol": 271, "r²SCAN": 445, "LAK": 552, "HSE06": 2769}, "run_times": ["r²SCAN ground state, with core levels and field gradients, in VASP, 2 runs (168 to 169 atoms): 531 to 847 s each on 16 vCPUs (AMD EPYC, Intel Xeon).", "single points with a core hole in r²SCAN, then LAK, then HSE06, in VASP, 3 runs (169 atoms): 3,427 to 5,098 s each on 16 vCPUs (AMD EPYC, Intel Xeon).", "LAK ground state, with core levels and field gradients, in VASP (169 atoms): 510 s on 16 vCPUs (AMD EPYC).", "HSE06 ground state, with core levels and field gradients, in VASP (169 atoms): 2,525 s on 16 vCPUs (AMD EPYC)."]}